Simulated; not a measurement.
{"formula": "Ca4Ta2O9", "space_group": "P-3c1", "property": "lattice thermal conductivity", "of": {"temperature_K": 300}, "method": {"name": "the phonons' Boltzmann equation with three-phonon, four-phonon and isotope scattering, and wave-like tunnelling between branches, on forces from r²SCAN", "program": "The DFT code, phono3py 4.13 and FourPhonon 1.3, with our own scripts for the force constants", "known_error": "In our test of r²SCAN near 300 K on 44 crystals that are bonded in three dimensions, it lay typically 13% above single crystals' measured values and 50% above polycrystals', and one in ten was off by a factor of 2."}, "notes": ["The crystal is taken as perfectly ordered, and any mixing of its elements on one kind of site, as in a solid solution, would usually lower the conductivity, and greatly if their masses differ widely.", "The conductivity is a mean over directions, for the perfect lattice as it is at 0 K, whether or not that survives to this temperature.", "The force constants were fitted to the forces in 48 randomly displaced supercells, with Born charges found by perturbation theory with r²SCAN.", "The strongest bonds set the cubic forces' share, which says little of a loosely held atom.", "The carriers' medians are weighted by the heat that each mode carries, and that of the free path needn't be the product of the other two. These medians follow whichever modes still carry the heat, so more scattering can raise them.", "Branches are counted from the lowest at each wavevector.", "The phonons' mesh has 147 wavevectors, and a listed mode's share of the heat is that of all its equivalent wavevectors together. The modes nearest Γ also stand for the longer waves that the mesh misses, so their shares, and those of the lowest frequencies, depend on the mesh.", "Tunnelling between branches is in the conductivity, and is left out of the shares of the heat and of the medians.", "The grains' walls are taken to scatter every phonon. The values by axis within one grain have the bulk crystal's tunnelling.", "An element's sites are numbered in the order in which the structure lists them.", "Wavevectors q are in the reciprocal axes of the conventional cell.", "The values leave out spin–orbit coupling.", "The remaining notes are on the crystal's structure and ground state.", "In a wide-gap oxide of Ti, V, Nb, Ta, Mo or W, the gap in r²SCAN is typically 0 to 15% below the measured edge of absorption, by our tests."], "caution": "The crystal's structure or ground state is in some doubt; see the notes after the results.", "structure": {"cell": {"a": 5.624, "c": 14.736}, "sites": [["Ca", "4d", "1/3", "2/3", 0.0245], ["Ca", "4d", "1/3", "2/3", 0.3051], ["Ta", "4c", 0, 0, 0.1464], ["O", "6f", 0.2617, 0, 0.25], ["O", "12g", 0.0403, 0.3233, 0.911]], "relaxed_in": "r²SCAN", "starting_structure": "a calculated one from the Materials Project"}, "values": {"conductivity_W_per_m_K": 4.9, "conductivity_by_axis_W_per_m_K": {"a": 4.8, "b": 4.8, "c": 5.1}, "isotopically_pure_conductivity_W_per_m_K": 4.9, "conductivity_in_100_nm_grains_W_per_m_K": 3.3, "conductivity_by_axis_within_one_100_nm_grain_W_per_m_K": {"a": 3.4, "b": 3.4, "c": 3.2}, "frequency_below_which_heat_is_carried_in_100_nm_grains_cm-1": {"50%": 68, "90%": 213}, "percent_of_heat_by_the_lowest_three_branches_in_100_nm_grains": 48, "lattice_thermal_diffusivity_mm2_per_s": 2.0, "isochoric_heat_capacity_MJ_per_m3_K": 2.4, "heat_carriers": {"median_free_path_nm": 44, "median_speed_km_per_s": 2.9, "median_lifetime_ps": 14, "percent_of_heat_capacity_that_carries_half_the_heat": 0.64}, "frequency_below_which_heat_is_carried_cm-1": {"50%": 60, "90%": 166}, "percent_of_heat_by_frequency_cm-1": {"0 to 50": 39, "50 to 75": 32, "75 to 100": 9, "100 to 125": 5, "125 to 150": 3, "150 to 175": 3, "175 to 200": 2, "200 to 225": 1, "225 to 250": 1, "over 250": 5}, "percent_of_heat_by_branch": {"1": 16, "2": 29, "3": 16, "4": 8, "5": 8, "6": 2, "7 to 90": 21}, "modes_that_carry_the_most_heat": [{"branch": 2, "at": "q = (1/7, 0, 0)", "equivalent_wavevectors": 6, "frequency_cm-1": 31, "speed_km_per_s": 3.1, "lifetime_ps": 43, "percent_of_heat": 8.1}, {"branch": 3, "at": "q = (1/7, 0, 0)", "equivalent_wavevectors": 6, "frequency_cm-1": 61, "speed_km_per_s": 4.8, "lifetime_ps": 14, "percent_of_heat": 6.0}, {"branch": 3, "at": "q = (0, 0, 1/3)", "equivalent_wavevectors": 2, "frequency_cm-1": 43, "speed_km_per_s": 5.4, "lifetime_ps": 39, "percent_of_heat": 6.0}, {"branch": 2, "at": "q = (1/7, 0, 1/3)", "equivalent_wavevectors": 6, "frequency_cm-1": 41, "speed_km_per_s": 3.3, "lifetime_ps": 36, "percent_of_heat": 6.0}, {"branch": 2, "at": "q = (0, 1/7, 1/3)", "equivalent_wavevectors": 6, "frequency_cm-1": 43, "speed_km_per_s": 2.9, "lifetime_ps": 37, "percent_of_heat": 4.6}, {"branch": 1, "at": "q = (0, 1/7, 1/3)", "equivalent_wavevectors": 6, "frequency_cm-1": 41, "speed_km_per_s": 3.2, "lifetime_ps": 29, "percent_of_heat": 4.5}, {"branch": 5, "at": "q = (0, 1/7, 1/3)", "equivalent_wavevectors": 6, "frequency_cm-1": 68, "speed_km_per_s": 4.9, "lifetime_ps": 8.8, "percent_of_heat": 3.3}, {"branch": 1, "at": "q = (1/7, 0, 0)", "equivalent_wavevectors": 6, "frequency_cm-1": 28, "speed_km_per_s": 2.8, "lifetime_ps": 22, "percent_of_heat": 3.3}], "heat_capacity_weighted_anharmonic_linewidth_percent_of_frequency": 2.0, "cubic_forces_at_classical_thermal_displacements_percent_of_harmonic": 15, "four_phonon_percent_of_heat_carrying_phonons_scattering": 4, "tunnelling_percent_of_conductivity": 10}, "ground_state": {"method": "r²SCAN", "program": "dft", "energy_above_hull_meV_per_atom": 16, "magnetic_order": "none"}, "notes_on_the_results": {"notes": ["The conductivity would be 4% higher without four-phonon scattering, and unchanged in the relaxation-time approximation.", "Our own correction for the longest sound waves, which phono3py's mesh samples poorly, gives 17% of the conductivity.", "Tunnelling isn't calculated again for the mean values without four-phonon scattering, with one isotope of each element and in grains, but is held at 0.50 W/(m K).", "By the fitted force constants, the lowest optical mode at Γ is 67 cm⁻¹, moving the atoms mostly perpendicular to c, with 60% of its kinetic energy on Ta, 22% on O (12% on O2) and 19% on Ca (18% on Ca2); and the lowest mode of the waves that double the cell, at A, is 34 cm⁻¹, moving the atoms mostly perpendicular to c, with 55% of its kinetic energy on Ta, 24% on Ca (12% on Ca1 and 12% on Ca2) and 21% on O (14% on O2). Under 40 cm⁻¹ the fit can be off by tens of cm⁻¹, and can hide a weak instability.", "A separate calculation of its harmonic spectrum, by frozen waves, found no imaginary mode at its own wavevectors.", "The remaining notes are on the crystal's structure and ground state.", "The crystal lies 16 meV per atom above another structure of this formula, one from the Materials Project in space group P2_1/c."]}, "run_times": {"this_property": ["Drawing of randomly displaced supercells: 2 s on 4 vCPUs (AMD EPYC).", "r²SCAN single point, 52 runs: from 13 s (90 atoms, 4 k-points) to 74 s (150 atoms, 3 k-points) on 16 vCPUs (AMD EPYC), summing to 23 min.", "r²SCAN DFPT permittivity and Born charges with their ground state (30 atoms, 36 k-points, further k-points of its own for the field's response): 14 s on 16 vCPUs (AMD EPYC).", "phono3py and FourPhonon, phonon Boltzmann transport with three-phonon scattering and randomly sampled four-phonon processes, after a fit of force constants to given forces (30 atoms, 147 three-phonon q-points): 3.4 min on 16 vCPUs (AMD EPYC).", "Together these used 7.1 vCPU-hours."]}}